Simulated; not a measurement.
{"formula": "La4Ni2Zn3", "space_group": "P2/m", "property": "optical response and colour of a metal", "method": {"name": "r²SCAN", "program": "dft", "known_error": "In our tests on 21 metals, its reflectance near 633 nm missed the measured one by 4 percentage points in the median, but by 19 to 28 in copper, TiN and AuAl₂, and in an earlier test by 38 in VN."}, "notes": ["The spectrum is that of independent particles, without local fields or spin–orbit coupling. The free electrons' damping isn't calculated, but taken as 0.1 eV. The transitions between bands are smeared by 0.1 eV, and their lifetimes, which would smooth peaks and dips, are left out.", "A reflectance is a flat surface's at normal incidence, and the colour is that of its mirror reflection in daylight. They and ε are means over polarisations. The film is free-standing and has that mean ε, and the sunlight is AM1.5G. The sphere is far smaller than the wavelength, and a value for a range is a mean over photon energy.", "r²SCAN misplaces the f levels of La, so the transitions from or to them are unreliable.", "The lowest plasmon is taken as the first energy at which ε₁ rises through zero with an ε₂ under 2, or under 5 if that zero is sharp. The strongest peak of energy loss can lie far higher. Over 8 eV ε₁ often grazes zero, so the plasmon can be many eV wide, and another zero could have counted. Its energy hasn't been tested against measurement."], "structure": {"cell": {"a": 7.291, "b": 3.791, "c": 7.914, "beta": 105.66}, "sites": [["La", "2m", 0.0777, 0, 0.7128], ["La", "2m", 0.3855, 0, 0.2013], ["Ni", "2n", 0.3431, 0.5, 0.8864], ["Zn", "1b", 0, 0.5, 0], ["Zn", "2n", 0.3163, 0.5, 0.5247]], "relaxed_in": "r²SCAN", "starting_structure": "a guess, made by putting other elements into another crystal's structure, and relaxing or resizing it with learned potentials"}, "values": {"unscreened_plasma_energy_of_free_electrons_eV": 3.3, "least_unscreened_plasma_energy_over_polarisations_eV": 2.69, "polarisation_of_plasmon_and_onset": "in the direction in which the crystal conducts best", "lowest_plasmon_eV": 12.02, "interband_onset_eV": null, "reflectance_percent": {"450 nm": 56, "550 nm": 58, "633 nm": 58, "650 nm": 58}, "permittivity_at_633_nm": {"ε1": -4.7, "ε2": 20}, "interband_ε2": {"0.5 eV": 91, "0.75 eV": 59, "1 eV": 44, "1.25 eV": 30, "1.5 eV": 22, "2 eV": 19, "3 eV": 9.8, "5 eV": 6.5}, "plasmonic_quality_−ε1/ε2_at_633_nm": 0.24, "colour_CIELAB": {"L*": 81, "a*": 0, "b*": 2, "C*": 2}, "sunlight_absorbed_by_an_opaque_piece_percent": 37, "daylight_through_a_10_nm_film_percent": 25, "width_of_hyperbolic_range_eV": 0.0, "absorption_of_a_small_sphere_in_water_um2_per_um3": {"400 to 700 nm": 19, "700 to 1350 nm": 5.3}, "mean_interband_ε2_from_800_to_2500_nm": 46}, "ground_state": {"method": "r²SCAN", "program": "dft", "energy_above_hull_meV_per_atom": 2, "magnetic_order": "none"}, "notes_on_the_results": {"notes": ["The free electrons' plasma energy is 3.30 eV (3.9 along b, 3.2 nearly perpendicular to the ab plane and 2.7 at 5° from a). The plasmon is given for light polarised in the direction in which the crystal conducts best. With the transitions between bands, the lowest plasmon lies at 12.02 eV, where that polarisation's ε₁ rises through zero and ε₂, with the free electrons' part, is 0.61.", "For light polarised in the direction in which the crystal conducts best, the ε₂ of the transitions between bands is already over 1 at 0.3 eV, the lowest energy that is looked at, so no onset is given. A clear window, in which it stays under 1 just above the plasmon, is looked for only where the plasmon lies under 5 eV.", "At 633 nm, depending on the polarisation, the reflectance runs from 57 to 60%, a contrast of 4 points by the unrounded values.", "The absorption of a small sphere of it in water has no strong, clear peak between 0.5 and 5 eV, but rises to 81 μm² per μm³ by 5 eV. The sphere's plasmon needs ε₁ near −3.5 and a small ε₂."]}, "run_times": {"this_property": ["r²SCAN single point with independent-particle optics (9 atoms, 300 k-points, 150-point k-mesh for the optics, 178 bands, k·p interpolation between the k-points): 3.2 min on 4 vCPUs (AMD EPYC)."]}}